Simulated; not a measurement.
{"formula": "C16H16N4O3", "space_group": "P-1", "property": "Bader charges", "method": {"name": "r²SCAN+rVV10, with Bader's analysis of the density", "program": "our DFT code", "known_error": "In our tests on over 100 crystals, our DFT code's and VASP's mean charges of an element differed by 0.01 e in the median, and by about 0.3 e at most, in perchlorates, where our DFT code's match a calculation with all the electrons."}, "notes": ["Sites are numbered by element in the order of the structure's list, and are given only where an element's atoms differ by 0.05 e or more.", "A Bader charge is not an oxidation state: in a salt it's usually smaller, and in an alloy it also counts how the atoms share the space.", "Our own script averages the atoms' charges, and gives any maximum of the density on a bond between two like atoms of a non-metal or metalloid to those atoms.", "The remaining notes are on the crystal's structure and ground state.", "In a crystal of molecules, the gap in r²SCAN+rVV10 was typically 35 to 45% narrower than by G₀W₀ in our tests."], "structure": {"cell": {"a": 6.928, "b": 8.43, "c": 13.477, "alpha": 104.92, "beta": 96.45, "gamma": 102.82}, "sites": [["C", "2i", 0.011, 0.3372, 0.3409], ["C", "2i", 0.0074, 0.2133, 0.1588], ["C", "2i", 0.0614, 0.3562, 0.2482], ["C", "2i", 0.0916, 0.9462, 0.8354], ["C", "2i", 0.0913, 0.8221, 0.6508], ["C", "2i", 0.1404, 0.9667, 0.7417], ["C", "2i", 0.2199, 0.8382, 0.3616], ["C", "2i", 0.2467, 0.4922, 0.9634], ["C", "2i", 0.2597, 0.9795, 0.4496], ["C", "2i", 0.2718, 0.8581, 0.2685], ["C", "2i", 0.3518, 0.1413, 0.4412], ["C", "2i", 0.3626, 0.0189, 0.2609], ["C", "2i", 0.3913, 0.287, 0.529], ["C", "2i", 0.3866, 0.5691, 0.8202], ["C", "2i", 0.4031, 0.1607, 0.3468], ["C", "2i", 0.4583, 0.7758, 0.9972], ["H", "2i", 0.0504, 0.4444, 0.4111], ["H", "2i", 0.1225, 0.0547, 0.904], ["H", "2i", 0.1139, 0.3459, 0.0687], ["H", "2i", 0.1424, 0.4783, 0.2425], ["H", "2i", 0.1486, 0.7149, 0.3688], ["H", "2i", 0.1783, 0.3693, 0.904], ["H", "2i", 0.2512, 0.1058, 0.6628], ["H", "2i", 0.2422, 0.7481, 0.2005], ["H", "2i", 0.2965, 0.4418, 0.7769], ["H", "2i", 0.3402, 0.6599, 0.7843], ["H", "2i", 0.3623, 0.862, 0.994], ["H", "2i", 0.402, 0.0331, 0.1874], ["H", "2i", 0.4018, 0.1778, 0.0285], ["H", "2i", 0.4723, 0.2871, 0.3432], ["H", "2i", 0.4909, 0.7704, 0.0771], ["H", "2i", 0.4555, 0.4248, 0.1835], ["O", "2i", 0.0492, 0.2242, 0.0662], ["O", "2i", 0.2315, 0.1212, 0.7378], ["O", "2i", 0.221, 0.5175, 0.0557], ["N", "2i", 0.1311, 0.827, 0.5544], ["N", "2i", 0.2167, 0.9738, 0.5474], ["N", "2i", 0.3583, 0.6072, 0.9281], ["N", "2i", 0.425, 0.4084, 0.599]], "relaxed_in": "r²SCAN+rVV10", "starting_structure": "a measured one from the Crystallography Open Database"}, "values": {"mean_charges_e": {"C": 0.32, "H": 0.14, "O": -1.23, "N": -0.95}, "charges_of_unlike_sites_e": {"C1": -0.02, "C2": 0.59, "C3": -0.02, "C4": 0.0, "C5": 0.47, "C6": 0.61, "C7": -0.01, "C8": 1.51, "C9": 0.42, "C10": -0.02, "C11": 0.09, "C12": -0.02, "C13": 0.94, "C14": 0.34, "C15": 0.0, "C16": 0.32, "H1": 0.09, "H2": 0.09, "H3": 0.65, "H4": 0.06, "H5": 0.09, "H6": 0.09, "H7": 0.63, "H8": 0.09, "H9": 0.08, "H10": 0.05, "H11": 0.05, "H12": 0.04, "H13": 0.05, "H14": 0.12, "H15": 0.08, "H16": 0.05, "N1": -0.58, "N2": -0.63, "N3": -1.32, "N4": -1.28}, "mean_basin_volumes_Å3": {"C": 9.6, "H": 5.9, "O": 16.8, "N": 15.3}}, "ground_state": {"method": "r²SCAN+rVV10", "program": "our DFT code", "energy_above_hull_meV_per_atom": 246, "magnetic_order": "none"}, "run_times": {"this_property": ["Our DFT code, r²SCAN+rVV10 single point with Bader charges (78 atoms, 64 k-points): 67 s on 16 vCPUs (Intel Xeon)."]}}